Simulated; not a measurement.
{"material": "amorphous SiO₂/largely crystalline HfO₂ with an oxide layer of 75% Ge and 25% Sc", "family": "dipole layers between amorphous silica and largely crystalline hafnia", "design": {"dopant": "Ge", "codopant": "Sc", "share": 25}, "added_cations_1e14_per_cm2": {"Ge": 5.44, "Sc": 1.81}, "method": "Learned potentials made this structure. NEP89 quenched the two films, and PET-MAD relaxed them, and then, with every mass set to 25 u, melted the middle of the stack at 5000 K, held it at 3200 K for 4.5 ps, cooled it to 1400 K in 9 ps and then to 100 K, and relaxed it. r²SCAN at 500 eV (PAW, Γ point, dipole correction) then relaxed it for up to 12 steps, towards 0.12 eV/Å. Atoms tagged 0 stayed where the potentials put them, and those tagged 2 moved as one body. The undoped stacks' and crystalline oxides' values were calculated beforehand in the DFT code, with the same PAW files. A threshold shift is the vacuum step of a blank, which is the same stack with a layer of HfO₂, less this stack's.", "check_against_measurements": "This method missed its check: for six elements, differences between mean shifts were 0.32 V off, where 0.25 was allowed and predicting no change gives 0.44. That supports a large change's direction, and not its size. The other quantities are unchecked. No measured shift was compared for Ge. Measured with Sc alone, in other stacks: −0.05 V for a whole film of its oxide, with fixed charge taken out (Adachi et al., ECS Transactions 11(4), 157, 2007).", "limits": "There is no silicon channel, gate metal or fixed charge, and the layer was put at the interface by hand. The potentials have no explicit long-range electrostatics. PET-MAD's energies favour large dipoles more than r²SCAN's do, so it probably exaggerates differences between layers. The slab's free faces can set its gap. The melt's height is fixed by an assumed volume for each oxide, which the added thickness mostly repeats.", "note": "This is one small glass. Its step scatters from glass to glass by 0.6 to 1.2 V, depending on the layer, so only the mean of many is a prediction. A state's shares are as the DFT code divides it among the atoms, and another division would give other shares.", "zero_of_the_shifts": "The blank only adds HfO₂ to HfO₂, which should shift nothing, yet its vacuum step lies 0.26 ± 0.05 V from that of the stack with no layer, for an unknown cause. So the zero of these shifts is unsure by about that much, and those from the blank were mostly more negative than the measured ones. This layer's mean shift is negative from the blank and positive from the stack with no layer, so the calculation doesn't show which way it moves a threshold.", "threshold_shift_of_all_cells_V": {"mean": -0.176, "standard_error": 0.079, "cells": 125, "mean_from_the_stack_with_no_layer": 0.093}, "r2SCAN": {"vacuum_step_hafnia_less_silica_eV": -0.592, "slab_gap_eV": 4.078, "highest_filled_state_shares": {"O": 0.95, "Si": 0.0, "Hf": 0.05, "Sc": 0.0, "Ge": 0.0}, "lowest_empty_state_shares": {"O": 0.61, "Si": 0.08, "Hf": 0.04, "Sc": 0.04, "Ge": 0.23}, "threshold_shift_V": -1.335, "largest_force_left_eV_per_angstrom": 0.077, "dopants": {"Ge": {"effective_coordination_number": 3.98, "oxygen_bond_angstrom": 1.746, "share_of_its_oxygens_on_Si": 0.73, "share_of_its_oxygens_on_Hf": 0.14}, "Sc": {"effective_coordination_number": 4.81, "oxygen_bond_angstrom": 2.077, "share_of_its_oxygens_on_Si": 0.44, "share_of_its_oxygens_on_Hf": 0.56}}, "Si_O_Si_bridges": 38, "oxygens_on_one_Si": 20, "O_O_bonds": 0}, "structure_from_the_learned_potentials": {"cell_angstrom": [10.5, 10.5, 29.0], "elements": "O O O O Si O O Si Si Si O O Si O O O O Si Si O O O O O Si Si O Si O O O O O Si Si Si O Si Si Si Si O O O O O O Si O O O O O O O O O O Si Si Si O O Si O O Si O O O Si O O O O O Hf O O Hf O O O O Hf O O O O O O O Hf O Hf O Hf O O Hf O O Hf Hf Hf Hf O Hf Hf O O Hf O O Hf O O O O O O Hf Hf O Hf O O O O O Hf Hf Hf O O Hf O Hf O O Hf O O O O Sc O Ge O O Sc Ge O O O Ge O O O O O Ge Ge O O O Ge", "tags": "10110100000110001001000101100101011111111000110110010101111011101001000121111222212212211111221112221112111221121212212121112112121222221221122211111111111111111111111", "positions_angstrom": [[1.536, 5.904, 13.222], [8.428, 9.501, 7.364], [1.218, 2.665, 9.539], [3.813, 5.206, 14.698], [6.46, 1.243, 5.887], [6.38, 9.695, 12.013], [7.334, 5.438, 5.604], [0.918, 10.482, 6.402], [5.293, 10.36, 8.132], [8.407, 6.592, 6.063], [3.147, 2.494, 5.97], [0.377, 3.711, 12.331], [7.524, 9.332, 10.853], [2.041, 4.934, 5.941], [6.105, 4.55, 7.854], [6.341, 0.931, 7.48], [9.122, 1.952, 11.184], [0.314, 2.493, 8.214], [7.405, 8.448, 8.059], [2.317, 10.153, 9.882], [0.814, 1.424, 7.124], [8.409, 8.034, 5.232], [5.873, 8.886, 7.671], [2.896, 3.954, 11.29], [0.693, 5.272, 6.808], [4.737, 0.884, 15.333], [5.276, 10.411, 9.734], [3.574, 0.929, 6.016], [9.287, 2.164, 8.607], [5.075, 2.616, 9.423], [3.861, 0.274, 7.491], [5.606, 2.092, 14.759], [2.281, 0.068, 5.504], [0.965, 9.539, 9.217], [3.07, 6.214, 13.669], [1.647, 0.603, 16.006], [4.45, 10.158, 14.306], [1.126, 6.564, 9.636], [9.119, 1.092, 9.812], [7.562, 9.681, 13.202], [2.559, 0.206, 11.393], [7.872, 6.982, 7.555], [10.147, 10.115, 5.453], [5.003, 0.852, 5.218], [9.42, 5.699, 13.228], [0.641, 8.085, 9.799], [0.218, 3.897, 7.473], [7.939, 1.979, 12.282], [3.87, 1.134, 11.603], [9.927, 5.966, 6.037], [1.153, 6.205, 8.036], [4.911, 5.159, 10.118], [7.592, 0.254, 5.227], [3.146, 7.627, 14.412], [3.555, 4.084, 7.981], [6.472, 2.079, 11.685], [2.652, 6.383, 10.094], [8.321, 3.176, 13.262], [0.265, 5.335, 12.382], [6.264, 4.364, 6.222], [3.574, 5.411, 10.978], [10.31, 0.036, 9.714], [0.249, 5.778, 10.796], [4.898, 4.13, 8.895], [0.785, 1.743, 15.285], [6.743, 2.852, 5.773], [3.355, 4.049, 6.356], [6.369, 8.774, 17.705], [0.94, 9.397, 7.606], [4.732, 4.597, 5.667], [8.635, 9.6, 5.755], [7.447, 8.247, 9.687], [4.562, 9.583, 21.967], [0.281, 2.717, 18.106], [8.883, 9.577, 18.334], [5.862, 4.281, 19.984], [9.644, 4.341, 18.559], [7.331, 0.837, 23.727], [2.033, 9.582, 21.761], [0.791, 2.584, 23.349], [7.33, 7.84, 23.738], [0.718, 8.072, 19.297], [7.33, 4.332, 23.733], [4.887, 4.338, 23.775], [4.3, 0.99, 18.281], [4.887, 7.832, 23.778], [4.566, 2.586, 21.962], [3.25, 1.094, 16.122], [8.393, 0.894, 20.065], [8.406, 4.299, 20.192], [0.628, 4.398, 19.966], [3.12, 2.704, 18.214], [6.036, 2.584, 23.356], [9.809, 9.583, 21.97], [4.478, 4.386, 18.464], [3.172, 6.136, 18.113], [6.962, 2.505, 19.741], [4.889, 0.836, 23.778], [7.282, 6.092, 21.778], [6.034, 9.583, 23.359], [8.607, 1.152, 16.331], [3.148, 7.831, 20.106], [9.619, 0.992, 18.235], [0.785, 6.084, 23.352], [1.706, 2.628, 19.651], [1.87, 9.708, 19.557], [3.168, 0.887, 20.076], [3.448, 7.834, 22.247], [6.03, 6.085, 23.359], [0.306, 5.968, 18.025], [0.608, 0.804, 19.81], [8.695, 7.836, 22.26], [3.153, 4.419, 20.095], [7.28, 9.585, 21.774], [6.987, 6.046, 19.743], [4.565, 6.086, 21.959], [10.143, 4.338, 23.78], [8.655, 3.876, 15.626], [2.084, 7.837, 23.725], [5.899, 0.591, 19.558], [9.811, 6.088, 21.966], [1.774, 6.147, 19.554], [7.226, 9.517, 19.593], [3.477, 9.567, 18.187], [3.451, 4.335, 22.244], [5.613, 2.617, 18.178], [8.209, 2.727, 18.188], [2.037, 2.586, 21.761], [5.874, 7.938, 20.009], [2.084, 4.331, 23.718], [4.509, 7.771, 18.521], [3.452, 0.834, 22.244], [8.698, 4.336, 22.259], [10.144, 0.836, 23.778], [9.813, 2.588, 21.966], [0.789, 9.582, 23.351], [8.444, 7.716, 20.047], [8.701, 0.835, 22.256], [2.084, 0.832, 23.715], [8.28, 5.89, 18.219], [9.479, 7.562, 18.194], [2.034, 6.09, 21.765], [10.142, 7.832, 23.782], [7.286, 2.59, 21.772], [1.005, 0.123, 17.427], [9.444, 2.024, 14.882], [1.668, 9.811, 15.015], [1.48, 2.91, 11.25], [7.786, 0.21, 9.996], [2.548, 9.403, 12.337], [6.778, 2.459, 16.453], [2.97, 9.281, 14.019], [6.712, 5.446, 14.028], [8.161, 0.732, 13.361], [5.603, 7.18, 15.819], [8.277, 4.731, 14.142], [5.604, 6.094, 18.303], [8.651, 7.689, 16.335], [7.161, 9.139, 14.623], [8.597, 8.991, 12.079], [1.429, 1.285, 11.879], [5.454, 5.501, 15.285], [5.262, 1.416, 10.644], [5.605, 0.569, 16.683], [5.628, 4.287, 16.485], [3.973, 6.186, 12.322], [7.023, 8.215, 16.143]]}, "structure_after_r2SCAN": {"cell_angstrom": [10.5, 10.5, 29.0], "elements": "O O O O Si O O Si Si Si O O Si O O O O Si Si O O O O O Si Si O Si O O O O O Si Si Si O Si Si Si Si O O O O O O Si O O O O O O O O O O Si Si Si O O Si O O Si O O O Si O O O O O Hf O O Hf O O O O Hf O O O O O O O Hf O Hf O Hf O O Hf O O Hf Hf Hf Hf O Hf Hf O O Hf O O Hf O O O O O O Hf Hf O Hf O O O O O Hf Hf Hf O O Hf O Hf O O Hf O O O O Sc O Ge O O Sc Ge O O O Ge O O O O O Ge Ge O O O Ge", "tags": "10110100000110001001000101100101011111111000110110010101111011101001000121111222212212211111221112221112111221121212212121112112121222221221122211111111111111111111111", "positions_angstrom": [[1.58, 6.0, 13.186], [8.428, 9.501, 7.364], [1.218, 2.684, 9.537], [3.853, 5.381, 14.692], [6.46, 1.243, 5.887], [6.364, 9.797, 12.013], [7.334, 5.438, 5.604], [0.918, 10.482, 6.402], [5.293, 10.36, 8.132], [8.407, 6.592, 6.063], [3.147, 2.494, 5.97], [0.389, 3.793, 12.347], [7.517, 9.388, 10.87], [2.041, 4.934, 5.941], [6.105, 4.55, 7.854], [6.341, 0.931, 7.48], [9.117, 2.021, 11.184], [0.314, 2.493, 8.214], [7.405, 8.448, 8.059], [2.3, 10.199, 9.894], [0.814, 1.424, 7.124], [8.409, 8.034, 5.232], [5.873, 8.886, 7.671], [2.888, 4.038, 11.256], [0.693, 5.272, 6.808], [4.705, 1.106, 15.385], [5.277, 10.426, 9.73], [3.574, 0.929, 6.016], [9.287, 2.164, 8.607], [5.078, 2.62, 9.404], [3.861, 0.274, 7.491], [5.579, 2.312, 14.809], [2.281, 0.068, 5.504], [0.96, 9.569, 9.224], [3.104, 6.359, 13.639], [1.623, 0.81, 16.042], [4.417, 10.376, 14.355], [1.15, 6.598, 9.623], [9.119, 1.126, 9.837], [7.538, 9.82, 13.213], [2.539, 0.287, 11.396], [7.872, 6.982, 7.555], [10.147, 10.115, 5.453], [5.003, 0.852, 5.218], [9.452, 5.82, 13.198], [0.646, 8.11, 9.79], [0.218, 3.897, 7.473], [7.924, 2.11, 12.275], [3.861, 1.203, 11.572], [9.927, 5.966, 6.037], [1.153, 6.205, 8.036], [4.923, 5.182, 10.1], [7.592, 0.254, 5.227], [3.162, 7.782, 14.365], [3.555, 4.084, 7.981], [6.461, 2.17, 11.66], [2.686, 6.461, 10.063], [8.281, 3.342, 13.213], [0.298, 5.421, 12.377], [6.264, 4.364, 6.222], [3.594, 5.484, 10.96], [10.295, 0.052, 9.727], [0.284, 5.807, 10.775], [4.898, 4.13, 8.895], [0.767, 1.916, 15.258], [6.743, 2.852, 5.773], [3.355, 4.049, 6.356], [6.349, 9.0, 17.748], [0.94, 9.397, 7.606], [4.732, 4.597, 5.667], [8.635, 9.6, 5.755], [7.458, 8.297, 9.697], [4.507, 9.861, 22.036], [0.246, 2.984, 18.182], [8.851, 9.85, 18.404], [5.82, 4.546, 20.041], [9.614, 4.614, 18.635], [7.276, 1.114, 23.796], [1.978, 9.859, 21.83], [0.736, 2.861, 23.418], [7.275, 8.117, 23.808], [0.685, 8.348, 19.358], [7.275, 4.61, 23.802], [4.832, 4.615, 23.845], [4.263, 1.249, 18.348], [4.832, 8.109, 23.847], [4.511, 2.863, 22.031], [3.215, 1.323, 16.163], [8.36, 1.176, 20.127], [8.356, 4.563, 20.251], [0.588, 4.663, 20.039], [3.082, 2.965, 18.269], [5.981, 2.862, 23.425], [9.754, 9.86, 22.039], [4.445, 4.649, 18.532], [3.128, 6.408, 18.179], [6.933, 2.778, 19.799], [4.834, 1.114, 23.847], [7.227, 6.37, 21.847], [5.979, 9.861, 23.428], [8.586, 1.395, 16.376], [3.101, 8.094, 20.179], [9.589, 1.255, 18.295], [0.73, 6.362, 23.421], [1.673, 2.895, 19.714], [1.836, 9.969, 19.64], [3.134, 1.163, 20.138], [3.393, 8.111, 22.316], [5.975, 6.362, 23.428], [0.274, 6.237, 18.107], [0.576, 1.061, 19.865], [8.64, 8.113, 22.33], [3.111, 4.691, 20.151], [7.225, 9.863, 21.843], [6.945, 6.32, 19.807], [4.51, 6.363, 22.028], [10.088, 4.615, 23.849], [8.652, 4.056, 15.59], [2.029, 8.114, 23.794], [5.873, 0.848, 19.602], [9.756, 6.365, 22.035], [1.735, 6.417, 19.621], [7.195, 9.786, 19.662], [3.446, 9.827, 18.26], [3.396, 4.612, 22.313], [5.574, 2.872, 18.24], [8.171, 2.992, 18.231], [1.982, 2.864, 21.83], [5.834, 8.215, 20.078], [2.029, 4.608, 23.787], [4.469, 8.035, 18.604], [3.398, 1.112, 22.313], [8.644, 4.614, 22.328], [10.089, 1.113, 23.848], [9.758, 2.865, 22.035], [0.734, 9.859, 23.42], [8.403, 7.992, 20.107], [8.646, 1.113, 22.325], [2.029, 1.109, 23.784], [8.245, 6.169, 18.284], [9.45, 7.839, 18.261], [1.98, 6.368, 21.834], [10.087, 8.11, 23.852], [7.231, 2.867, 21.841], [0.969, 0.39, 17.471], [9.415, 2.192, 14.89], [1.682, 9.962, 15.111], [1.476, 2.995, 11.246], [7.778, 0.26, 10.003], [2.521, 9.529, 12.389], [6.744, 2.689, 16.514], [2.96, 9.456, 14.072], [6.722, 5.634, 14.019], [8.13, 0.873, 13.36], [5.624, 7.382, 15.825], [8.275, 4.892, 14.107], [5.562, 6.36, 18.372], [8.658, 7.965, 16.386], [7.135, 9.327, 14.648], [8.579, 9.091, 12.116], [1.424, 1.375, 11.875], [5.478, 5.709, 15.295], [5.276, 1.434, 10.639], [5.567, 0.805, 16.741], [5.657, 4.538, 16.534], [4.005, 6.279, 12.288], [7.01, 8.433, 16.195]]}, "run_times": ["melt and quench of 2 cells with the learned potential PET-MAD, 64 runs (167 atoms): 2,068 to 11,118 s each on 4 vCPUs (AMD EPYC, Intel Xeon).", "r²SCAN relaxation, 128 runs (167 atoms): 99 to 1,210 s each on 16 vCPUs (AMD EPYC, Intel Xeon).", "HSE06 single point, 4 runs (167 atoms): 429 to 736 s each on 16 vCPUs (AMD EPYC)."]}